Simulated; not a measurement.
{"material": "W(110) on Ni₂Si(101) (Co₂Si structure)", "family": "metal films on silicides and a germanide", "design": {"metal": "W(110)", "substrate": "Ni2Si(101)"}, "interface": "W(110) on Ni₂Si(101) (Co₂Si structure)", "metal_structure": "bcc", "model": "A clean film on a clean face, at 0 K. It is strained to a common cell with at least six of its atoms to a layer, and never to a smaller one or a multiple of that, even where the two lattices match, so it usually meets the face at many different sites. The work of adhesion is the work to part them, or twice the metal's surface energy if that is less. The contact angle follows from it by the Young–Dupré equation.", "method": "r²SCAN+rVV10 with PAW at 450 eV, in the DFT code. The learned potential PET-MAD searched for the face's reconstruction and the film's placing, and DFT relaxed the lowest that it found, with the ceramic's lower half held and the film's outer layers rigid. There is no dipole correction. Each material's crystal and surface energy, and an insulator's band edges, were calculated once beforehand, and aren't among this design's timed runs.", "check_against_measurements": {"summary": "No measurement of wetting was found for these crystals, so the values are unchecked. On insulating oxides and halides, the same method's changes were 0.73 J/m² off, against 0.84 for predicting none.", "properties": {}}, "work_of_adhesion_J_per_m2": 4.92, "work_to_part_J_per_m2": 4.92, "work_to_part_before_sides_relax_J_per_m2": 5.47, "work_to_part_by_PET_MAD_J_per_m2": 4.22, "given_back_as_sides_relax_J_per_m2": {"film": 0.13, "ceramic": 0.42}, "contact_angle_degrees": 75, "metal_surface_energy_J_per_m2": 3.91, "ceramic_surface_energy_mean_of_both_faces_J_per_m2": 2.36, "first_layer_above_highest_ceramic_atom_angstrom": 2.01, "first_layer_to_nearest_ceramic_atom": {"W–Si": {"least_angstrom": 2.51, "mean_angstrom": 2.77, "film_atoms": 9, "film_atoms_near_the_least": 7, "near_means_within_angstrom": 0.35}, "W–Ni": {"least_angstrom": 2.45, "mean_angstrom": 2.63, "film_atoms": 9, "film_atoms_near_the_least": 8, "near_means_within_angstrom": 0.35}}, "in_the_top_angstrom_of_a_cell_of_the_bare_face": "2 Si and 3 Ni", "area_angstrom2": 63.1, "film_principal_strains": [0.0406, -0.0461], "angle_as_laid_between_film_shortest_in_plane_bond_and_face_shortest_repeat_degrees": 21.1, "k_mesh": [4, 3, 1], "crystals": ["Ni₂Si is indexed in Pnma, with a = 4.908 Å, b = 3.693 Å, c = 6.997 Å, as DFT relaxed it. It started from the Crystallography Open Database's entry 2310985, which PET-MAD relaxed first."], "structure_relaxed_by_PET_MAD": {"cell_angstrom": [[0.0, 7.386, 0.0], [-8.547, 0.0, 0.0], [0.0, 0.0, 30.559]], "elements": ["Si", "Si", "Ni", "Ni", "Ni", "Ni", "Ni", "Ni", "Si", "Si", "Ni", "Ni", "Ni", "Ni", "Si", "Si", "Ni", "Ni", "Ni", "Ni", "Ni", "Ni", "Si", "Si", "Si", "Si", "Ni", "Ni", "Ni", "Ni", "Ni", "Ni", "Si", "Si", "Ni", "Ni", "Ni", "Ni", "Si", "Si", "Ni", "Ni", "Ni", "Ni", "Ni", "Ni", "Si", "Si", "Si", "Si", "Ni", "Ni", "Ni", "Ni", "Ni", "Ni", "Si", "Si", "Ni", "Ni", "Ni", "Ni", "Si", "Si", "Ni", "Ni", "Ni", "Ni", "Ni", "Ni", "Si", "Si", "W", "W", "W", "W", "W", "W", "W", "W", "W", "W", "W", "W", "W", "W", "W", "W", "W", "W", "W", "W", "W", "W", "W", "W", "W", "W", "W", "W", "W", "W", "W", "W", "W", "W", "W", "W"], "positions_angstrom": [[-4.565, 0.921, 5.5], [-4.565, 4.615, 5.5], [-2.954, 2.768, 5.728], [-2.954, 6.461, 5.728], [-6.806, 0.922, 6.047], [-6.806, 4.615, 6.047], [-0.358, 2.768, 5.968], [-0.358, 6.461, 5.968], [-1.615, 0.921, 5.98], [-1.615, 4.614, 5.98], [-5.164, 2.768, 6.659], [-5.164, 6.461, 6.659], [-3.466, 0.922, 7.516], [-3.466, 4.615, 7.516], [-7.253, 2.769, 7.457], [-7.253, 6.462, 7.457], [-0.068, 0.922, 7.761], [-0.068, 4.616, 7.761], [-1.872, 2.77, 7.993], [-1.872, 6.463, 7.993], [-5.942, 0.923, 8.396], [-5.942, 4.616, 8.396], [-4.159, 2.769, 8.668], [-4.159, 6.462, 8.668], [-1.65, 0.923, 9.381], [-1.65, 4.616, 9.381], [-8.43, 2.77, 9.55], [-8.43, 6.463, 9.55], [-3.958, 0.923, 10.061], [-3.958, 4.616, 10.061], [-5.89, 2.77, 10.109], [-5.89, 6.463, 10.109], [-7.248, 0.923, 10.306], [-7.248, 4.616, 10.306], [-2.325, 2.77, 10.574], [-2.325, 6.463, 10.574], [-0.699, 0.919, 11.447], [-0.698, 4.619, 11.426], [-4.302, 2.774, 11.779], [-4.301, 6.459, 11.799], [-5.654, 0.911, 12.043], [-5.633, 4.626, 12.014], [-7.565, 2.849, 11.981], [-7.562, 6.388, 11.974], [-3.074, 0.924, 12.379], [-3.012, 4.616, 12.376], [-1.34, 2.79, 12.658], [-1.351, 6.442, 12.669], [-7.643, 0.926, 13.194], [-7.339, 4.611, 13.595], [-5.675, 2.854, 13.746], [-5.669, 6.378, 13.834], [-1.31, 0.908, 14.033], [-1.28, 4.636, 14.157], [-2.983, 2.796, 14.257], [-3.042, 6.443, 14.267], [-4.261, 0.943, 14.345], [-4.353, 4.593, 14.274], [-8.252, 2.739, 14.435], [-8.198, 6.489, 14.408], [-6.418, 0.977, 15.046], [-5.676, 4.772, 16.149], [-1.423, 2.898, 16.019], [-1.412, 6.277, 16.019], [-2.511, 0.889, 16.149], [-3.143, 4.655, 16.213], [-4.591, 2.452, 16.141], [-4.624, 7.132, 16.325], [-0.01, 0.857, 16.17], [0.223, 4.66, 16.125], [-6.856, 2.84, 16.183], [-6.931, 6.623, 16.325], [-3.731, 8.808, 18.351], [-2.772, 6.377, 18.272], [-1.718, 11.344, 18.34], [-6.557, 8.75, 18.216], [-5.584, 6.281, 18.465], [-4.602, 11.263, 18.35], [-0.927, 8.869, 18.373], [-8.486, 6.375, 18.323], [-7.438, 11.29, 18.412], [-2.744, 10.06, 20.578], [-1.799, 7.596, 20.57], [-0.845, 5.14, 20.589], [-5.587, 10.033, 20.571], [-4.636, 7.587, 20.581], [-3.672, 5.119, 20.573], [-8.433, 10.044, 20.576], [-7.495, 7.592, 20.563], [-6.541, 5.116, 20.616], [-3.691, 8.818, 22.823], [-2.741, 6.356, 22.823], [-1.791, 11.28, 22.823], [-6.54, 8.818, 22.823], [-5.59, 6.356, 22.823], [-4.64, 11.28, 22.823], [-0.842, 8.818, 22.823], [-8.439, 6.356, 22.823], [-7.489, 11.28, 22.823], [-2.741, 10.049, 25.059], [-1.791, 7.587, 25.059], [-0.842, 5.125, 25.059], [-5.59, 10.049, 25.059], [-4.64, 7.587, 25.059], [-3.691, 5.125, 25.059], [-8.439, 10.049, 25.059], [-7.489, 7.587, 25.059], [-6.539, 5.125, 25.059]]}, "structure_relaxed_by_DFT": {"cell_angstrom": [[0.0, 7.386, 0.0], [-8.547, 0.0, 0.0], [0.0, 0.0, 30.559]], "elements": ["Si", "Si", "Ni", "Ni", "Ni", "Ni", "Ni", "Ni", "Si", "Si", "Ni", "Ni", "Ni", "Ni", "Si", "Si", "Ni", "Ni", "Ni", "Ni", "Ni", "Ni", "Si", "Si", "Si", "Si", "Ni", "Ni", "Ni", "Ni", "Ni", "Ni", "Si", "Si", "Ni", "Ni", "Ni", "Ni", "Si", "Si", "Ni", "Ni", "Ni", "Ni", "Ni", "Ni", "Si", "Si", "Si", "Si", "Ni", "Ni", "Ni", "Ni", "Ni", "Ni", "Si", "Si", "Ni", "Ni", "Ni", "Ni", "Si", "Si", "Ni", "Ni", "Ni", "Ni", "Ni", "Ni", "Si", "Si", "W", "W", "W", "W", "W", "W", "W", "W", "W", "W", "W", "W", "W", "W", "W", "W", "W", "W", "W", "W", "W", "W", "W", "W", "W", "W", "W", "W", "W", "W", "W", "W", "W", "W", "W", "W"], "positions_angstrom": [[-4.565, 0.921, 5.5], [-4.565, 4.615, 5.5], [-2.954, 2.768, 5.728], [-2.954, 6.461, 5.728], [-6.806, 0.922, 6.047], [-6.806, 4.615, 6.047], [-0.358, 2.768, 5.968], [-0.358, 6.461, 5.968], [-1.615, 0.921, 5.98], [-1.615, 4.614, 5.98], [-5.164, 2.768, 6.659], [-5.164, 6.461, 6.659], [-3.466, 0.922, 7.516], [-3.466, 4.615, 7.516], [-7.253, 2.769, 7.457], [-7.253, 6.462, 7.457], [-0.068, 0.922, 7.761], [-0.068, 4.616, 7.761], [-1.872, 2.77, 7.993], [-1.872, 6.463, 7.993], [-5.942, 0.923, 8.396], [-5.942, 4.616, 8.396], [-4.159, 2.769, 8.668], [-4.159, 6.462, 8.668], [-1.65, 0.923, 9.381], [-1.65, 4.616, 9.381], [-8.43, 2.77, 9.55], [-8.43, 6.463, 9.55], [-3.958, 0.923, 10.061], [-3.958, 4.616, 10.061], [-5.89, 2.77, 10.109], [-5.89, 6.463, 10.109], [-7.248, 0.923, 10.306], [-7.248, 4.616, 10.306], [-2.325, 2.77, 10.574], [-2.325, 6.463, 10.574], [-0.694, 0.919, 11.44], [-0.713, 4.622, 11.417], [-4.316, 2.77, 11.737], [-4.308, 6.463, 11.754], [-5.646, 0.912, 12.01], [-5.649, 4.628, 12.012], [-7.596, 2.856, 11.984], [-7.58, 6.378, 11.971], [-3.091, 0.925, 12.389], [-3.052, 4.613, 12.389], [-1.359, 2.788, 12.633], [-1.356, 6.442, 12.649], [-7.577, 0.92, 13.201], [-7.328, 4.606, 13.619], [-5.666, 2.835, 13.722], [-5.66, 6.396, 13.782], [-1.283, 0.916, 13.996], [-1.232, 4.618, 14.095], [-2.984, 2.807, 14.245], [-3.031, 6.424, 14.219], [-4.238, 0.939, 14.365], [-4.377, 4.595, 14.292], [-8.248, 2.716, 14.428], [-8.198, 6.5, 14.394], [-6.387, 0.966, 15.081], [-5.676, 4.74, 16.151], [-1.435, 2.899, 16.002], [-1.434, 6.239, 15.972], [-2.493, 0.874, 16.113], [-3.142, 4.652, 16.183], [-4.59, 2.432, 16.149], [-4.564, 7.022, 16.253], [-0.016, 0.834, 16.149], [0.248, 4.67, 16.088], [-6.862, 2.831, 16.161], [-6.905, 6.598, 16.301], [-3.713, 8.805, 18.298], [-2.768, 6.391, 18.231], [-1.72, 11.339, 18.305], [-6.544, 8.761, 18.202], [-5.562, 6.292, 18.433], [-4.565, 11.279, 18.314], [-0.902, 8.878, 18.332], [-8.481, 6.375, 18.296], [-7.421, 11.31, 18.356], [-2.735, 10.07, 20.541], [-1.782, 7.604, 20.522], [-0.833, 5.146, 20.534], [-5.576, 10.042, 20.522], [-4.62, 7.6, 20.535], [-3.667, 5.132, 20.545], [-8.419, 10.055, 20.544], [-7.484, 7.603, 20.521], [-6.535, 5.126, 20.571], [-3.678, 8.828, 22.777], [-2.729, 6.365, 22.777], [-1.779, 11.29, 22.777], [-6.527, 8.828, 22.777], [-5.578, 6.365, 22.777], [-4.628, 11.29, 22.777], [-0.829, 8.828, 22.777], [-8.426, 6.365, 22.777], [-7.477, 11.29, 22.777], [-2.729, 10.059, 25.012], [-1.779, 7.596, 25.012], [-0.829, 5.134, 25.012], [-5.577, 10.059, 25.012], [-4.628, 7.596, 25.012], [-3.678, 5.134, 25.012], [-8.426, 10.059, 25.012], [-7.477, 7.596, 25.012], [-6.527, 5.134, 25.012]]}, "notes_on_the_results": {"warnings": ["Relaxed from where they part, the two sides would give 5.12 J/m². The work to part is less, since a side lies lower when it's relaxed as it was first made.", "The ceramic itself would cleave for less than the work of adhesion, at 4.72 J/m²."]}, "run_times": ["search of a film's placings with PET-MAD (108 atoms): 124 s on 16 vCPUs (Intel Xeon).", "r²SCAN+rVV10 relaxation of a slab, 5 runs (36 to 108 atoms): 60 to 668 s each on 16 vCPUs (AMD EPYC, Intel Xeon)."]}